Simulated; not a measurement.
{"formula": "LaBiO4", "space_group": "C2/c", "property": "phonon spectrum", "method": {"name": "harmonic phonons by finite displacements in r²SCAN", "program": "The DFT code for the forces and phonopy 4.13 for the interpolation, with our own scripts for the force constants and sums", "known_error": "In our tests of r²SCAN on insulators without moments, the highest optical frequency at Γ, without any longitudinal shift, was typically 1.3% from the measured one (91 crystals) and the entropy at 298 K 1.2% (62), with nine in ten within about 6 and 4%, but one soft polar mode was 30% too low."}, "notes": ["The force constants are from frozen waves at 6 distinct wavevectors, on a superlattice that is at least 10 Å across.", "The LO–TO splitting is from Born charges and ε∞ found by perturbation theory with r²SCAN.", "The optical frequencies at Γ are without the shift of the longitudinal modes.", "The sums over the modes are given whether or not the crystal survives to each temperature, and leave out anharmonicity and thermal expansion.", "An instability between the calculated wavevectors could be missed, as could a weak one to a uniform strain.", "The Debye temperature is that of a Debye spectrum with the same mean frequency, and can lie far from the usual one, which rests on the sound waves.", "The dispersion's lines are in the reciprocal axes of the conventional cell, and run from Γ up to the wave that doubles the primitive cell. A point with * is interpolated, which is least sure for the lowest branches, and can make a real mode imaginary. At ζ = 0 the longitudinal modes have their shift for that direction.", "Wavevectors q are in the reciprocal axes of the conventional cell. After ≡ comes the shortest equivalent one.", "The vibrations are calculated without spin–orbit coupling, which can shift them with such heavy atoms.", "The remaining notes are on the crystal's structure and ground state.", "The gap in r²SCAN is typically 20 to 30% too narrow, by our tests."], "values": {"has_imaginary_modes": false, "highest_frequency_cm-1": 641, "optical_frequencies_at_gamma_cm-1": [92, 95, 116, 130, 134, 137, 154, 172, 175, 184, 194, 211, 211, 256, 257, 271, 287, 298, 301, 330, 337, 343, 393, 410, 459, 472, 514, 539, 544, 557, 575, 594, 625], "highest_longitudinal_frequency_at_gamma_cm-1": 635, "frequencies_at_zone_boundary_cm-1": {"q = (1/2, 1/2, 1/2)": [57, 74, 91, 97, 102, 109, 121, 141, 143, 156, 161, 164, 196, 211, 229, 246, 266, 273, 275, 294, 310, 331, 338, 358, 387, 394, 408, 434, 505, 512, 533, 542, 554, 602, 613, 639], "q = (1, 0, 0) ≡ (0, 1, 0)": [60, 64, 79, 82, 90, 112, 124, 133, 135, 140, 161, 161, 185, 196, 201, 237, 248, 248, 259, 280, 324, 333, 333, 354, 372, 382, 444, 455, 459, 542, 547, 551, 558, 575, 622, 635], "q = (0, 0, 1/2)": [63, 63, 90, 90, 106, 106, 119, 119, 143, 143, 187, 187, 205, 205, 252, 252, 279, 279, 292, 292, 313, 313, 341, 341, 387, 387, 419, 419, 513, 513, 528, 528, 591, 591, 617, 617], "q = (1/2, 1/2, 0)": [64, 69, 82, 95, 98, 112, 121, 125, 140, 160, 170, 176, 182, 195, 218, 225, 247, 274, 281, 284, 305, 316, 355, 358, 371, 383, 392, 445, 505, 521, 542, 553, 582, 583, 617, 627], "q = (1, 0, 1/2)": [70, 70, 83, 83, 101, 101, 122, 122, 148, 148, 178, 178, 194, 194, 233, 233, 272, 272, 283, 283, 337, 337, 365, 365, 394, 394, 399, 399, 517, 517, 536, 536, 580, 580, 618, 618]}, "dispersion_cm-1": {"(ζ, 0, 0)": {"ζ = 0": [0, 0, 0, 92, 95, 116, 130, 134, 154, 165, 175, 177, 184, 194, 211, 212, 256, 257, 271, 287, 298, 330, 337, 343, 363, 393, 410, 472, 514, 528, 539, 557, 575, 594, 595, 625], "ζ = 1/2*": [63, 64, 88, 98, 101, 111, 115, 124, 141, 162, 170, 175, 189, 194, 207, 225, 253, 268, 276, 293, 298, 338, 342, 357, 367, 381, 399, 446, 495, 535, 537, 553, 581, 588, 610, 628], "ζ = 1": [60, 64, 79, 82, 90, 112, 124, 133, 135, 140, 161, 161, 185, 196, 201, 237, 248, 248, 259, 280, 324, 333, 333, 354, 372, 382, 444, 455, 459, 542, 547, 551, 558, 575, 622, 635]}, "(0, ζ, 0)": {"ζ = 0": [0, 0, 0, 92, 95, 116, 130, 137, 138, 154, 172, 175, 184, 194, 211, 225, 256, 271, 273, 287, 298, 301, 330, 343, 393, 410, 442, 459, 472, 514, 544, 557, 560, 575, 625, 635], "ζ = 1/2*": [38, 39, 60, 85, 101, 110, 119, 136, 136, 151, 164, 171, 190, 195, 207, 230, 249, 261, 272, 276, 307, 320, 329, 349, 387, 395, 444, 459, 461, 530, 543, 557, 558, 576, 622, 636], "ζ = 1": [60, 64, 79, 82, 90, 112, 124, 133, 135, 140, 161, 161, 185, 196, 201, 237, 248, 248, 259, 280, 324, 333, 333, 354, 372, 382, 444, 455, 459, 542, 547, 551, 558, 575, 622, 635]}, "(0, 0, ζ)": {"ζ = 0": [0, 0, 0, 92, 95, 116, 131, 134, 148, 154, 175, 184, 190, 194, 211, 246, 256, 257, 271, 287, 298, 310, 337, 343, 343, 393, 410, 472, 514, 517, 539, 557, 575, 594, 609, 625], "ζ = 1/4*": [45, 47, 83, 90, 109, 117, 118, 123, 138, 154, 171, 192, 200, 204, 224, 261, 262, 274, 285, 287, 294, 322, 326, 347, 355, 397, 411, 443, 510, 520, 527, 550, 580, 597, 605, 630], "ζ = 1/2": [63, 63, 90, 90, 106, 106, 119, 119, 143, 143, 187, 187, 205, 205, 252, 252, 279, 279, 292, 292, 313, 313, 341, 341, 387, 387, 419, 419, 513, 513, 528, 528, 591, 591, 617, 617]}}, "density_of_states": {"bin_width_cm-1": 40, "percent_of_modes": [0, 6, 12, 10, 9, 6, 10, 6, 8, 7, 4, 2, 3, 8, 4, 6, 0]}, "mean_frequency_cm-1": 300, "mean_frequency_by_element_cm-1": {"La": 137, "Bi": 146, "O": 379}, "debye_temperature_of_the_mean_frequency_K": 576, "widest_gap_cm-1": 0, "zero_point_energy_meV_per_atom": 55.8, "vibrational_free_energy_meV_per_atom": {"50 K": 56, "100 K": 53, "200 K": 42, "298 K": 22, "600 K": -78, "1000 K": -267}, "vibrational_entropy_J_per_K_mol_atoms": {"50 K": 2.0, "100 K": 6.6, "200 K": 15.8, "298 K": 23.3, "600 K": 38.9, "1000 K": 51.2}, "isochoric_heat_capacity_J_per_K_mol_atoms": {"50 K": 4.1, "100 K": 9.7, "200 K": 17.0, "298 K": 20.4, "600 K": 23.6, "1000 K": 24.4}, "isochoric_specific_heat_at_298_K_J_per_g_K": 0.297, "mean_on_site_force_constant_N_per_m": {"La": 187, "Bi": 422, "O": 156}, "rms_displacement_along_one_axis_at_298_K_Å": {"La": 0.071, "Bi": 0.066, "O": 0.089}, "rms_displacement_along_one_axis_at_0_K_Å": {"La": 0.032, "Bi": 0.028, "O": 0.059}, "rms_displacement_by_axis_at_298_K_Å": {"La": {"a": 0.069, "b": 0.069, "c": 0.075}, "Bi": {"a": 0.064, "b": 0.07, "c": 0.058}, "O": {"a": 0.088, "b": 0.087, "c": 0.091}}}, "structure": {"cell": {"a": 7.433, "b": 11.575, "c": 5.333, "beta": 128.98}, "sites": [["La", "4e", 0, 0.139, 0.25], ["Bi", "4e", 0, 0.5952, 0.25], ["O", "8f", 0.159, 0.2882, 0.6624], ["O", "8f", 0.2306, 0.4706, 0.2215]], "relaxed_in": "r²SCAN", "starting_structure": "a calculated one from the Open Quantum Materials Database"}, "ground_state": {"method": "r²SCAN", "program": "dft", "energy_above_hull_meV_per_atom": 18, "magnetic_order": "none"}, "notes_on_the_results": {"notes": ["The zone's boundary is listed only where a wave doubles the cell. The softest mode there has 72% of its kinetic energy on Bi, 15% on La and 14% on O. O moves furthest.", "The spectrum has no gap wider than 6 cm⁻¹.", "The remaining notes are on the crystal's structure and ground state.", "The crystal lies 18 meV per atom above another structure of this formula, one from our own calculations in space group P2_1/c."]}, "run_times": {"this_property": ["r²SCAN single point (12 atoms, 192 k-points): 27 s on 4 vCPUs (AMD EPYC).", "r²SCAN single point, 84 runs: from 11 s (12 atoms, 192 k-points) to 32 s (24 atoms, 96 k-points) on 16 vCPUs (AMD EPYC), summing to 33 min.", "r²SCAN DFPT permittivity and Born charges with their ground state (12 atoms, 90 k-points, further k-points of its own for the field's response): 47 s on 16 vCPUs (AMD EPYC).", "phonopy, phonon spectrum and thermal properties from given force constants (12 atoms): 8 s on 4 vCPUs (Intel Xeon).", "phonopy, phonon density of states from given force constants (12 atoms): 4 s on 4 vCPUs (Intel Xeon).", "phonopy, phonon dispersion from given force constants (12 atoms): 2 s on 4 vCPUs (Intel Xeon).", "Together these used 9.1 vCPU-hours."]}}